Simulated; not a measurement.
{"material": "amorphous SiO₂/largely crystalline HfO₂ with an oxide layer of 75% Be and 25% Y", "family": "dipole layers between amorphous silica and largely crystalline hafnia", "design": {"dopant": "Be", "codopant": "Y", "share": 25}, "added_cations_1e14_per_cm2": {"Be": 5.44, "Y": 1.81}, "method": "Learned potentials made this structure. NEP89 quenched the two films, and PET-MAD relaxed them, and then, with every mass set to 25 u, melted the middle of the stack at 5000 K, held it at 3200 K for 4.5 ps, cooled it to 1400 K in 9 ps and then to 100 K, and relaxed it. r²SCAN at 500 eV (PAW, Γ point, dipole correction) then relaxed it for up to 12 steps, towards 0.12 eV/Å. Atoms tagged 0 stayed where the potentials put them, and those tagged 2 moved as one body. The undoped stacks' and crystalline oxides' values were calculated beforehand in the DFT code, with the same PAW files. A threshold shift is the vacuum step of a blank, which is the same stack with a layer of HfO₂, less this stack's.", "check_against_measurements": "This method missed its check: for six elements, differences between mean shifts were 0.32 V off, where 0.25 was allowed and predicting no change gives 0.44. That supports a large change's direction, and not its size. The other quantities are unchecked. No measured shift was compared for Be. Measured with Y alone, in other stacks: −0.14 V for 0.1 nm of its oxide, and −0.22 V for 0.7 nm (Zheng et al., IEEE Transactions on Electron Devices, 2022).", "limits": "There is no silicon channel, gate metal or fixed charge, and the layer was put at the interface by hand. The potentials have no explicit long-range electrostatics. PET-MAD's energies favour large dipoles more than r²SCAN's do, so it probably exaggerates differences between layers. The slab's free faces can set its gap. The melt's height is fixed by an assumed volume for each oxide, which the added thickness mostly repeats.", "note": "This is one small glass. Its step scatters from glass to glass by 0.6 to 1.2 V, depending on the layer, so only the mean of many is a prediction. A state's shares are as the DFT code divides it among the atoms, and another division would give other shares.", "zero_of_the_shifts": "The blank only adds HfO₂ to HfO₂, which should shift nothing, yet its vacuum step lies 0.26 ± 0.05 V from that of the stack with no layer, for an unknown cause. So the zero of these shifts is unsure by about that much, and those from the blank were mostly more negative than the measured ones. This layer's mean shift is negative from the blank and positive from the stack with no layer, so the calculation doesn't show which way it moves a threshold.", "threshold_shift_of_all_cells_V": {"mean": -0.084, "standard_error": 0.073, "cells": 128, "mean_from_the_stack_with_no_layer": 0.18}, "r2SCAN": {"vacuum_step_hafnia_less_silica_eV": -1.217, "slab_gap_eV": 4.192, "highest_filled_state_shares": {"Si": 0.0, "O": 0.94, "Hf": 0.04, "Be": 0.01, "Y": 0.0}, "lowest_empty_state_shares": {"Si": 0.0, "O": 0.45, "Hf": 0.55, "Be": 0.0, "Y": 0.0}, "threshold_shift_V": -0.323, "largest_force_left_eV_per_angstrom": 0.164, "dopants": {"Be": {"effective_coordination_number": 2.98, "oxygen_bond_angstrom": 1.565, "share_of_its_oxygens_on_Si": 0.43, "share_of_its_oxygens_on_Hf": 0.71}, "Y": {"effective_coordination_number": 6.18, "oxygen_bond_angstrom": 2.321, "share_of_its_oxygens_on_Si": 0.54, "share_of_its_oxygens_on_Hf": 0.85}}, "Si_O_Si_bridges": 40, "oxygens_on_one_Si": 16, "O_O_bonds": 0}, "structure_from_the_learned_potentials": {"cell_angstrom": [10.5, 10.5, 28.0], "elements": "Si O Si O O O O Si Si Si O Si Si O O O O O Si O O O Si Si O O Si O O Si Si O Si O O O O O Si O O Si O O O O O Si Si O O O O Si Si O O O O O O Si Si O O O O Si O Si O O O Hf Hf O Hf Hf O Hf Hf O O O O O O O O O Hf Hf Hf O O O O O O O Hf Hf Hf Hf O O O O Hf O O O Hf O O Hf O O O O O Hf O O O O O Hf O O O O Hf O Hf Hf Hf Hf O O O O O Hf O O Be O Be Be O O Be Y Be O O Be Y O O", "tags": "11111001000011011001110101010110000100111000010100101100000111001011101122211121121121111122211112121112121211111212221211212212111211111211122111111111111111111", "positions_angstrom": [[6.503, 6.782, 9.681], [2.944, 8.23, 12.446], [2.192, 4.828, 11.586], [5.089, 7.102, 12.43], [7.173, 0.279, 9.739], [4.228, 0.771, 5.997], [3.615, 0.023, 8.352], [0.204, 6.598, 10.159], [8.544, 1.323, 6.113], [1.654, 8.799, 6.617], [7.317, 7.693, 6.094], [6.32, 3.353, 6.149], [6.357, 6.297, 16.145], [6.504, 3.043, 10.372], [10.498, 6.438, 8.538], [6.931, 5.623, 10.694], [0.755, 5.294, 10.991], [3.289, 8.769, 6.448], [4.272, 9.977, 6.966], [7.043, 8.143, 10.45], [8.776, 9.382, 11.983], [0.504, 7.596, 13.273], [1.027, 1.058, 5.828], [5.502, 3.089, 9.094], [3.034, 5.487, 8.014], [4.091, 2.46, 9.614], [7.544, 6.204, 6.737], [9.281, 6.992, 10.787], [8.376, 9.32, 7.977], [8.007, 0.052, 15.239], [7.023, 4.18, 11.412], [3.107, 3.1, 7.123], [0.102, 6.146, 6.958], [7.594, 2.522, 5.564], [7.888, 10.376, 5.697], [7.961, 6.632, 16.244], [9.104, 5.886, 6.43], [1.35, 9.315, 8.159], [2.523, 2.547, 10.039], [9.789, 0.153, 9.93], [5.978, 4.826, 16.801], [2.081, 4.222, 7.658], [1.308, 1.248, 7.434], [0.946, 4.78, 6.651], [2.177, 1.953, 5.05], [1.644, 3.548, 9.07], [8.712, 1.345, 7.757], [8.238, 7.91, 11.6], [7.343, 9.203, 6.697], [6.665, 4.953, 6.156], [4.034, 8.633, 14.827], [1.139, 9.95, 5.57], [8.536, 1.55, 14.82], [4.053, 5.702, 9.231], [8.544, 0.18, 8.881], [5.803, 9.532, 7.089], [6.145, 2.661, 7.627], [0.892, 7.412, 6.309], [7.179, 6.339, 8.316], [7.751, 7.074, 12.918], [1.23, 7.764, 10.594], [9.917, 0.024, 11.569], [2.012, 0.276, 8.545], [4.918, 3.121, 5.312], [3.354, 5.438, 10.649], [10.025, 1.533, 5.468], [1.908, 1.054, 9.951], [1.348, 8.369, 12.13], [5.209, 4.655, 8.877], [3.613, 2.255, 5.823], [4.911, 7.077, 9.401], [0.858, 9.9, 11.983], [2.052, 9.622, 21.101], [9.058, 7.951, 22.231], [0.319, 5.514, 20.623], [10.012, 8.954, 18.09], [9.075, 2.696, 20.107], [9.33, 2.97, 13.555], [9.067, 4.525, 21.128], [4.25, 4.079, 17.458], [5.887, 8.063, 18.697], [7.308, 6.706, 22.359], [2.626, 6.227, 15.62], [7.474, 1.071, 19.77], [5.556, 1.559, 21.806], [5.496, 7.413, 16.908], [6.142, 4.548, 12.756], [1.729, 10.317, 15.083], [4.307, 9.157, 18.86], [1.129, 4.502, 16.871], [3.799, 0.223, 21.638], [7.3, 0.223, 21.65], [5.555, 7.959, 22.225], [7.646, 0.423, 16.821], [3.75, 1.064, 19.798], [3.474, 5.758, 18.428], [1.006, 2.458, 15.151], [3.81, 9.145, 22.941], [9.792, 1.394, 12.381], [9.058, 1.555, 21.821], [0.429, 9.335, 16.127], [0.473, 2.557, 17.24], [4.652, 10.423, 14.706], [3.819, 5.518, 20.621], [3.855, 3.613, 19.585], [2.057, 1.559, 21.803], [7.28, 6.275, 18.765], [2.047, 7.052, 20.424], [1.722, 4.453, 14.948], [5.47, 2.58, 17.96], [0.178, 6.154, 18.678], [2.076, 8.721, 17.402], [2.138, 2.628, 20.092], [5.569, 4.531, 21.118], [5.755, 2.671, 14.77], [0.298, 0.221, 21.648], [5.549, 7.051, 20.419], [3.808, 6.704, 22.362], [10.457, 4.653, 14.015], [0.304, 9.141, 22.95], [0.082, 7.206, 16.296], [8.903, 0.092, 18.398], [7.298, 9.144, 22.95], [10.445, 0.597, 16.994], [2.068, 4.529, 21.12], [0.309, 6.7, 22.368], [7.324, 3.624, 19.661], [7.323, 5.515, 20.621], [0.4, 3.534, 19.503], [7.926, 4.045, 14.711], [2.298, 3.194, 11.52], [5.557, 9.624, 21.089], [3.767, 6.957, 13.957], [4.359, 0.367, 16.57], [1.793, 6.681, 17.476], [9.008, 7.225, 18.118], [5.647, 2.613, 20.021], [2.054, 7.954, 22.23], [2.573, 5.25, 13.128], [7.647, 8.902, 18.618], [10.473, 0.974, 19.749], [9.061, 7.048, 20.423], [9.052, 9.618, 21.104], [3.167, 10.409, 17.997], [9.104, 9.355, 15.149], [3.507, 3.624, 15.669], [6.523, 3.816, 14.075], [5.12, 9.691, 11.461], [4.458, 8.423, 11.83], [6.279, 9.888, 10.561], [2.173, 1.952, 18.08], [5.728, 6.224, 14.632], [1.974, 1.24, 14.681], [9.41, 6.629, 14.42], [6.276, 6.304, 13.062], [6.603, 10.218, 14.525], [9.048, 2.513, 17.947], [4.254, 2.65, 14.736], [7.245, 2.731, 16.499], [8.455, 3.745, 11.97], [3.435, 1.504, 14.138]]}, "structure_after_r2SCAN": {"cell_angstrom": [10.5, 10.5, 28.0], "elements": "Si O Si O O O O Si Si Si O Si Si O O O O O Si O O O Si Si O O Si O O Si Si O Si O O O O O Si O O Si O O O O O Si Si O O O O Si Si O O O O O O Si Si O O O O Si O Si O O O Hf Hf O Hf Hf O Hf Hf O O O O O O O O O Hf Hf Hf O O O O O O O Hf Hf Hf Hf O O O O Hf O O O Hf O O Hf O O O O O Hf O O O O O Hf O O O O Hf O Hf Hf Hf Hf O O O O O Hf O O Be O Be Be O O Be Y Be O O Be Y O O", "tags": "11111001000011011001110101010110000100111000010100101100000111001011101122211121121121111122211112121112121211111212221211212212111211111211122111111111111111111", "positions_angstrom": [[6.507, 6.796, 9.676], [3.046, 8.26, 12.311], [2.202, 4.86, 11.55], [5.14, 7.046, 12.296], [7.206, 0.265, 9.798], [4.228, 0.771, 5.997], [3.615, 0.023, 8.352], [0.226, 6.62, 10.136], [8.544, 1.323, 6.113], [1.654, 8.799, 6.617], [7.317, 7.693, 6.094], [6.32, 3.353, 6.149], [6.392, 6.039, 15.963], [6.608, 3.041, 10.28], [10.498, 6.438, 8.538], [7.011, 5.642, 10.657], [0.754, 5.32, 10.978], [3.289, 8.769, 6.448], [4.272, 9.977, 6.966], [7.019, 8.177, 10.464], [8.823, 9.387, 11.933], [0.678, 7.603, 13.214], [1.027, 1.058, 5.828], [5.518, 3.102, 9.086], [3.034, 5.487, 8.014], [4.118, 2.475, 9.64], [7.544, 6.204, 6.737], [9.304, 7.041, 10.735], [8.376, 9.32, 7.977], [8.22, -0.151, 15.02], [7.136, 4.17, 11.32], [3.107, 3.1, 7.123], [0.102, 6.146, 6.958], [7.594, 2.522, 5.564], [7.888, 10.376, 5.697], [8.002, 6.393, 16.028], [9.104, 5.886, 6.43], [1.35, 9.315, 8.159], [2.535, 2.555, 10.04], [9.833, 0.124, 9.869], [5.905, 4.566, 16.51], [2.081, 4.222, 7.658], [1.308, 1.248, 7.434], [0.946, 4.78, 6.651], [2.177, 1.953, 5.05], [1.65, 3.543, 9.065], [8.712, 1.345, 7.757], [8.262, 7.921, 11.571], [7.343, 9.203, 6.697], [6.665, 4.953, 6.156], [4.281, 8.734, 14.516], [1.139, 9.95, 5.57], [8.747, 1.372, 14.729], [4.063, 5.721, 9.212], [8.544, 0.18, 8.881], [5.803, 9.532, 7.089], [6.145, 2.661, 7.627], [0.892, 7.412, 6.309], [7.179, 6.339, 8.316], [7.779, 7.054, 12.852], [1.273, 7.779, 10.52], [9.974, 0.017, 11.503], [2.012, 0.276, 8.545], [4.918, 3.121, 5.312], [3.358, 5.465, 10.615], [10.025, 1.533, 5.468], [1.932, 1.057, 9.953], [1.458, 8.383, 12.042], [5.22, 4.668, 8.883], [3.613, 2.255, 5.823], [4.921, 7.101, 9.375], [0.915, 9.904, 11.939], [1.986, 9.392, 20.815], [8.992, 7.72, 21.946], [0.253, 5.284, 20.337], [10.065, 8.728, 17.93], [8.989, 2.48, 19.814], [9.393, 2.911, 13.518], [9.002, 4.294, 20.843], [4.082, 3.922, 17.166], [5.841, 7.9, 18.441], [7.243, 6.476, 22.074], [2.782, 6.158, 15.554], [7.421, 0.813, 19.478], [5.49, 1.328, 21.52], [5.53, 7.184, 16.678], [6.176, 4.464, 12.61], [2.011, 10.407, 15.463], [4.585, 9.304, 18.26], [1.623, 4.254, 16.855], [3.733, -0.007, 21.353], [7.234, -0.008, 21.364], [5.49, 7.729, 21.939], [7.687, 0.113, 16.57], [3.74, 0.921, 19.55], [3.625, 5.689, 18.242], [1.02, 2.383, 14.944], [3.745, 8.915, 22.656], [9.836, 1.404, 12.261], [8.993, 1.324, 21.536], [0.564, 9.175, 16.117], [0.427, 2.352, 17.008], [5.008, 10.458, 13.977], [3.753, 5.287, 20.336], [3.741, 3.441, 19.281], [1.992, 1.328, 21.518], [7.275, 6.006, 18.486], [1.981, 6.822, 20.139], [1.808, 4.423, 14.842], [5.291, 2.396, 17.68], [0.161, 5.902, 18.418], [2.221, 8.551, 17.255], [2.085, 2.37, 19.796], [5.503, 4.301, 20.833], [5.746, 2.27, 14.231], [0.232, -0.01, 21.363], [5.483, 6.821, 20.133], [3.742, 6.474, 22.076], [10.445, 4.629, 14.09], [0.238, 8.91, 22.664], [0.216, 7.038, 16.146], [8.863, -0.174, 18.207], [7.232, 8.913, 22.664], [10.376, 0.419, 16.839], [2.002, 4.298, 20.834], [0.243, 6.47, 22.082], [7.228, 3.367, 19.398], [7.258, 5.285, 20.335], [0.339, 3.284, 19.197], [7.826, 3.732, 14.576], [2.303, 3.228, 11.504], [5.491, 9.393, 20.804], [3.888, 6.972, 13.936], [4.691, 0.474, 15.942], [1.886, 6.568, 17.433], [8.989, 6.99, 17.896], [5.508, 2.394, 19.745], [1.989, 7.724, 21.944], [2.586, 5.298, 13.071], [7.662, 8.618, 18.374], [10.41, 0.764, 19.487], [8.995, 6.817, 20.138], [8.986, 9.388, 20.818], [3.396, 10.444, 17.244], [9.319, 9.138, 14.97], [3.604, 3.477, 15.245], [6.502, 3.545, 13.811], [5.293, 9.77, 11.79], [4.557, 8.41, 11.849], [6.398, 9.885, 10.714], [2.169, 1.711, 17.768], [5.767, 6.113, 14.449], [2.073, 1.159, 14.562], [9.515, 6.695, 14.294], [6.311, 6.221, 12.929], [6.931, 10.048, 14.125], [8.968, 2.371, 17.65], [4.227, 2.424, 14.337], [7.091, 2.368, 16.271], [8.566, 3.775, 11.905], [3.366, 1.326, 13.721]]}, "run_times": ["melt and quench of 2 cells with the learned potential PET-MAD, 64 runs (161 atoms): 2,073 to 7,025 s each on 4 vCPUs (AMD EPYC, Intel Xeon).", "r²SCAN relaxation, 128 runs (161 atoms): 112 to 794 s each on 16 vCPUs (AMD EPYC, Intel Xeon).", "HSE06 single point, 4 runs (161 atoms): 350 to 705 s each on 16 vCPUs (AMD EPYC, Intel Xeon)."]}